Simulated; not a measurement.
{"formula": "CaMgPt2", "space_group": "Pmmm", "property": "electric field gradients and quadrupole couplings", "method": {"name": "r²SCAN", "program": "dft", "known_error": "These runs use's own PAW data, which differ from the ground state's."}, "notes": ["The gradients are for atoms at rest. Vzz is the tensor's principal value of largest size. A coupling is the size of eQVzz/h, for the isotope's tabulated quadrupole moment Q (Stone, IAEA, INDC(NDS)-0833, 2021).", "Spin–orbit coupling is left out, which can move the gradients at and beside Pt. In our tests it moved some heavy elements' by next to nothing, and Bi's in Bi₂Se₃ by over half.", "We haven't compared a gradient at Pt with measurement, so the known error doesn't cover it."], "caution": "Some of these results are doubtful; see the notes after them.", "structure": {"cell": {"a": 3.05, "b": 3.447, "c": 6.859}, "sites": [["Ca", "1a", 0, 0, 0], ["Mg", "1c", 0, 0, 0.5], ["Pt", "2t", 0.5, 0.5, 0.2831]], "relaxed_in": "r²SCAN", "starting_structure": "a calculated one from the Alexandria database"}, "values": {"sites": {"Ca": {"Vzz_1e21_V_per_m2": 3.65, "asymmetry": 0.32, "isotope": "43Ca", "quadrupole_coupling_size_MHz": 3.6, "highest_NQR_line_MHz": 0.764}, "Mg": {"Vzz_1e21_V_per_m2": -0.48, "asymmetry": 0.99, "isotope": "25Mg", "quadrupole_coupling_size_MHz": 2.33, "highest_NQR_line_MHz": 0.618}, "Pt": {"Vzz_1e21_V_per_m2": -15.5, "asymmetry": 0.15, "Vzz_axis": "along a (towards a neighbouring Pt)"}}}, "ground_state": {"method": "r²SCAN", "program": "dft", "energy_above_hull_meV_per_atom": 93, "magnetic_order": "none"}, "notes_on_the_results": {"notes": ["By Löwdin's projections in the DFT code, Pt's d orbitals hold 9.31 electrons, and dxy + dx²−y² − (dxz + dyz)/2 − dz² is +0.07, with z along the axis of Vzz. These counts move charge from anions to cations, so they compare only between sites with like neighbours, and to about 0.03 electron. A positive imbalance makes Vzz more positive, but uneven p orbitals, which aren't counted, often outweigh it.", "The gradient at Pt is what is left of large parts that cancel.", "At Ca and Mg, a coarser mesh of k-points may change the gradient by up to a quarter, or by 0.04 × 10²¹ V/m² where it is small.", "Where the asymmetry is near 1, Vzz's sign and axis say little."]}, "run_times": {"this_property": ["r²SCAN single point with electric field gradients (4 atoms, 13,824 k-points): 1.8 min on 4 vCPUs (Intel Xeon).", "r²SCAN single point with electric field gradients on a coarser k-mesh as a check (4 atoms, 5,472 k-points): 49 s on 4 vCPUs (Intel Xeon).", "r²SCAN single point (4 atoms, 2,912 k-points): 27 s on 4 vCPUs (AMD EPYC).", "Together these used 12 vCPU-minutes."]}}